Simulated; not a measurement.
{"material": "R3m NiS(11-20) on Pnma Ir₂Si(001)", "family": "joints between two conductors", "design": {"substrate": "Ir2Si", "film": "NiS", "fit": 1}, "method": "One abrupt interface between two stoichiometric slabs in vacuum, at 0 K, with the film strained to the substrate. Indices are on the axes of each space group's standard setting. Each crystal was relaxed beforehand in r²SCAN+rVV10 in VASP. The learned potential PET-MAD ranked its faces and endings, and with D3 chose the arrangement, and but for magnetic metals and some other magnets set the film's thinning and inner displacements and each slab's far face, which DFT holds as they are. r²SCAN+rVV10 in our DFT code (PAW, 480 eV, dipole correction) relaxed up to 6 Å on each side of the interface, and the same atoms of each slab alone, for up to three pairs of endings. The values are those of the pair with the highest work of separation less the cost of its two cuts, which is the potential's less what the bare slabs gain in DFT.", "check_against_measurements": {"summary": "The works were compared with published values for 30 pairs. The 6 pairs of solid elements, whose values rest on estimated surface energies, were 0.27 J/m² off (root mean square), but the 24 of a metal on a carbide, nitride or boride, mostly measured as liquid drops and then raised by 28% (the median by which the solid metals' calculated surface energies exceed their liquids' measured surface tensions), were 1.3 J/m² too high on average, and their differences hardly beat predicting none (1.15 against 1.26 J/m²). The work functions of 41 faces, nearly all of elements, were 0.31 eV off, and 0.11 eV too low on average. Works between other compounds, and the distance, are unchecked. About a fifth of the library was added after this comparison: most of its magnets, ordered alloys and semimetals, every crystal of over 24 atoms, and those with Pr, Nd or a noble gas.", "properties": {"work of separation": {"bar": "missed, with an error in a change of 1.18 J/m², against a bar of 0.45 and 1.44 for predicting no change", "least_change_taken_as_resolved": "1.45 J/m²"}, "contact potential": {"bar": "missed, with an error in a change of 0.41 eV, against a bar of 0.30 and 0.82 for predicting no change", "least_change_taken_as_resolved": "0.45 eV"}}}, "warnings": ["Nothing tests how far the two crystals would react in time, or whether this interface could be grown. Other faces, endings or oxygen contents can give very different values."], "caution": "Some of these results are doubtful; see the notes after them.", "substrate": {"formula": "Ir2Si", "space_group": "Pnma", "lattice_lengths_A": [5.265, 3.976, 7.646], "face": "(001)", "cells_in_the_ending": 1, "outer_planes_before_relaxing": "IrSi, Ir at 1.0 Å, Ir at 1.7 Å, IrSi at 2.6 Å", "on_the_relaxed_bare_face": "each element's outermost atom lies at a depth of 0.0 Å for Ir and 0.1 Å for Si", "bare_work_function_eV": 5.11}, "film": {"formula": "NiS", "space_group": "R3m", "lattice_lengths_A": [9.471, 9.471, 3.118], "face": "(11-20)", "cells_in_the_ending": 1, "outer_planes_before_relaxing": "Ni, S at 0.3 Å, S at 1.9 Å, Ni at 2.2 Å", "on_the_relaxed_bare_face": "each element's outermost atom lies at a depth of 0.0 Å for S and 0.7 Å for Ni", "note": "The lattice lengths are the unstrained crystal's, and the bare levels the strained film's.", "bare_work_function_eV": 5.5}, "fit": "4 cells of NiS(11-20) on 3 of Ir₂Si(001), with [1-10-4] along [1-10], in 62.8 Å² and 144 atoms; the film is strained by −3.7% and −4.3% in the plane and +3.7% along its normal", "values": {"work_of_separation_J_per_m2": 2.79, "shortest_distance_across_A": 2.19, "contact_potential_eV": 0.39}, "standard_errors": {}, "definitions": {"work_of_separation_J_per_m2": "The energy to part the interface into two relaxed slabs, with the film still strained.", "shortest_distance_across_A": "The shortest distance between an atom of the substrate and one of the film.", "contact_potential_eV": "The film's work function less the substrate's, on the bare faces that join."}, "search": ["the learned potential PET-MAD, with D3's dispersion, relaxed 48 placings of 3 pairs of endings, and has a work of separation of 2.66 J/m² for this one", "Ir₂Si ends, before relaxing and in one cell of its face, in IrSi, Ir at 1.0 Å, Ir at 1.7 Å, IrSi at 2.6 Å", "NiS ends, before relaxing and in one cell of its face, in Ni, S at 0.3 Å, S at 1.9 Å, Ni at 2.2 Å"], "other_endings": ["in the same DFT with NiS ending in NiS, Ni at 1.2 Å, S at 1.6 Å, which ranks 0.47 J/m² behind: contact potential +0.10 eV and work of separation 2.30 J/m², with a bare work function of 5.22 eV for NiS and S–Ir nearest across (its joined cell's furthest atom, of S, moved 0.28 Å)", "in the same DFT with NiS ending in S, Ni at 0.3 Å, NiS at 1.6 Å, Ni at 2.8 Å, which ranks 0.82 J/m² behind: contact potential +0.20 eV and work of separation 1.93 J/m², with a bare work function of 5.31 eV for NiS and S–Ir nearest across (its joined cell's furthest atom, of S, moved 0.73 Å; less sure, for the start of a reaction or of mixing)"], "bonding": "shortest distance across 2.19 Å (S–Ir, the film's atom first); contacts within 1.17 times their covalent radii and 0.7 Å of both atoms' shortest: S–Ir 8.0 per nm² at 2.19–2.48 Å, Ni–Si 6.4 per nm² at 2.32–2.46 Å, Ni–Ir 12.7 per nm² at 2.52–2.81 Å", "structure": {"cell_A": [[3.976, 5.265, 0.0], [-7.953, 5.265, 0.0], [0.0, 0.0, 43.2]], "symbols": "Ir Si Ir Ir Si Ir Ir Si Ir Ir Si Ir Ir Si Ir Ir Si Ir Ir Si Ir Ir Si Ir Ir Si Ir Ir Si Ir Ir Si Ir Ir Si Ir Ir Si Ir Ir Si Ir Ir Si Ir Ir Si Ir Ir Si Ir Ir Si Ir Ir Si Ir Ir Si Ir Ir Si Ir Ir Si Ir Ir Si Ir Ir Si Ir Ni S Ni S S Ni Ni S Ni S S Ni Ni S Ni S S Ni Ni S Ni S S Ni Ni S Ni S S Ni Ni S Ni S S Ni Ni S Ni S S Ni Ni S Ni S S Ni Ni S Ni S S Ni Ni S Ni S S Ni Ni S Ni S S Ni Ni S Ni S S Ni", "substrate_atoms": 72, "positions_from_the_learned_potential_A": [[-2.98, 6.91, 7.01], [-2.98, 9.32, 7.16], [-0.99, 5.34, 7.77], [-0.99, 8.05, 8.5], [-2.98, 6.83, 9.35], [-2.98, 9.66, 9.58], [-0.99, 6.11, 10.62], [-4.97, 3.7, 10.86], [-2.98, 7.76, 11.64], [-6.96, 5.14, 12.36], [-0.99, 6.35, 13.12], [-4.97, 3.48, 13.33], [-2.98, 7.05, 14.46], [-2.98, 9.45, 14.67], [-0.99, 5.39, 15.43], [-0.99, 8.03, 16.17], [-2.98, 6.82, 16.94], [-2.99, 9.7, 17.13], [-0.99, 6.11, 18.25], [-4.97, 3.69, 18.48], [-2.99, 7.77, 19.22], [-6.95, 5.23, 20.05], [-0.99, 6.34, 20.72], [-5.06, 3.44, 20.94], [1.0, 1.65, 7.01], [1.0, 4.06, 7.16], [-4.97, 5.34, 7.77], [-4.97, 8.05, 8.5], [0.99, 1.56, 9.35], [1.0, 4.4, 9.58], [-4.97, 6.11, 10.62], [-4.97, 8.96, 10.86], [1.0, 2.5, 11.64], [0.99, 5.14, 12.36], [-4.97, 6.35, 13.12], [-4.97, 8.74, 13.33], [0.99, 1.79, 14.46], [0.99, 4.18, 14.67], [-4.97, 5.39, 15.43], [-4.98, 8.03, 16.17], [0.99, 1.58, 16.96], [1.0, 4.43, 17.16], [-5.0, 6.1, 18.23], [-4.98, 8.97, 18.47], [1.01, 2.52, 19.31], [1.03, 5.18, 19.99], [-4.93, 6.4, 20.67], [-4.9, 8.74, 20.95], [1.0, 6.91, 7.01], [-2.98, 4.06, 7.16], [2.99, 5.34, 7.77], [-0.99, 2.78, 8.5], [0.99, 6.83, 9.35], [-2.98, 4.4, 9.58], [-0.99, 0.85, 10.62], [-0.99, 3.7, 10.86], [-2.98, 2.5, 11.64], [-2.98, 5.14, 12.36], [-0.99, 1.08, 13.12], [-0.99, 3.48, 13.33], [0.99, 7.05, 14.46], [-2.98, 4.18, 14.67], [2.98, 5.39, 15.43], [-1.0, 2.76, 16.16], [0.99, 6.84, 16.98], [-2.99, 4.42, 17.16], [-0.98, 0.86, 18.24], [-1.0, 3.68, 18.4], [-2.99, 2.5, 19.33], [-3.01, 5.18, 19.97], [-1.01, 1.15, 20.7], [-0.98, 3.51, 20.88], [1.98, 5.24, 35.4], [0.51, 3.76, 36.19], [-0.91, 3.0, 34.66], [0.47, 6.24, 34.27], [-1.04, 3.73, 32.6], [3.41, 5.36, 32.24], [-2.52, 3.28, 30.96], [1.88, 6.44, 30.96], [3.42, 5.36, 29.66], [-1.1, 3.75, 29.3], [0.88, 6.39, 27.71], [-1.54, 2.71, 27.37], [2.44, 5.89, 26.06], [-0.11, 3.8, 26.07], [-1.59, 2.67, 24.84], [0.87, 6.38, 24.34], [-1.09, 3.68, 23.06], [3.79, 5.25, 22.6], [-6.97, 5.24, 35.4], [-4.46, 9.02, 36.19], [2.07, 3.0, 34.66], [-0.52, 0.98, 34.27], [1.95, 3.73, 32.6], [-5.54, 5.36, 32.24], [0.46, 3.28, 30.96], [0.88, 1.17, 30.96], [-5.53, 5.36, 29.66], [1.89, 3.75, 29.3], [-0.1, 1.1, 27.7], [1.43, 2.72, 27.36], [-6.48, 5.93, 26.04], [-5.06, 9.06, 26.08], [1.47, 2.76, 24.75], [-0.04, 1.12, 24.37], [1.98, 3.97, 22.91], [-5.63, 5.29, 22.59], [-3.99, 5.24, 35.4], [-5.46, 3.76, 36.19], [-2.9, 8.27, 34.66], [-5.49, 6.24, 34.27], [-3.02, 8.99, 32.6], [-2.55, 5.36, 32.24], [-4.51, 8.55, 30.96], [-4.09, 6.44, 30.96], [-2.54, 5.36, 29.66], [-3.08, 9.01, 29.3], [-5.06, 6.38, 27.7], [-3.5, 7.99, 27.34], [-3.52, 5.91, 26.02], [-2.13, 9.07, 25.96], [-3.56, 7.98, 24.69], [-5.08, 6.41, 24.33], [-3.03, 8.62, 22.39], [-2.28, 5.28, 22.48], [-1.01, 5.24, 35.4], [-2.47, 3.76, 36.19], [-3.89, 3.0, 34.66], [-2.51, 6.24, 34.27], [-4.02, 3.73, 32.6], [0.43, 5.36, 32.24], [-1.53, 8.55, 30.96], [-1.11, 6.44, 30.96], [0.44, 5.36, 29.66], [-4.08, 3.75, 29.3], [-2.09, 6.36, 27.69], [-0.61, 7.99, 27.34], [-0.53, 5.92, 26.03], [-3.12, 3.8, 26.1], [-0.54, 8.02, 24.73], [-2.05, 6.39, 24.35], [-4.01, 3.94, 22.89], [0.32, 5.19, 22.51]], "relaxed_positions_A": [[-2.98, 6.91, 7.01], [-2.98, 9.32, 7.16], [-0.99, 5.34, 7.77], [-0.99, 8.05, 8.5], [-2.98, 6.83, 9.35], [-2.98, 9.66, 9.58], [-0.99, 6.11, 10.62], [-4.97, 3.7, 10.86], [-2.98, 7.76, 11.64], [-6.96, 5.14, 12.36], [-0.99, 6.35, 13.12], [-4.97, 3.48, 13.33], [-2.98, 7.05, 14.46], [-2.98, 9.45, 14.67], [-0.99, 5.39, 15.43], [-1.0, 8.03, 16.18], [-2.98, 6.81, 16.94], [-2.99, 9.69, 17.15], [-1.0, 6.1, 18.26], [-4.98, 3.7, 18.5], [-2.99, 7.76, 19.24], [-6.97, 5.26, 20.08], [-1.0, 6.37, 20.74], [-5.07, 3.45, 20.96], [1.0, 1.65, 7.01], [1.0, 4.06, 7.16], [-4.97, 5.34, 7.77], [-4.97, 8.05, 8.5], [0.99, 1.56, 9.35], [1.0, 4.4, 9.58], [-4.97, 6.11, 10.62], [-4.97, 8.96, 10.86], [1.0, 2.5, 11.64], [0.99, 5.14, 12.36], [-4.97, 6.35, 13.12], [-4.97, 8.74, 13.33], [0.99, 1.79, 14.46], [0.99, 4.18, 14.67], [-4.97, 5.39, 15.43], [-4.97, 8.03, 16.18], [1.0, 1.56, 16.95], [1.0, 4.42, 17.16], [-4.98, 6.09, 18.25], [-4.96, 8.99, 18.49], [1.03, 2.52, 19.31], [1.01, 5.18, 20.0], [-4.94, 6.41, 20.69], [-4.91, 8.74, 20.96], [1.0, 6.91, 7.01], [-2.98, 4.06, 7.16], [2.99, 5.34, 7.77], [-0.99, 2.78, 8.5], [0.99, 6.83, 9.35], [-2.98, 4.4, 9.58], [-0.99, 0.85, 10.62], [-0.99, 3.7, 10.86], [-2.98, 2.5, 11.64], [-2.98, 5.14, 12.36], [-0.99, 1.08, 13.12], [-0.99, 3.48, 13.33], [0.99, 7.05, 14.46], [-2.98, 4.18, 14.67], [2.98, 5.39, 15.43], [-0.99, 2.76, 16.17], [0.99, 6.83, 16.97], [-2.99, 4.41, 17.16], [-0.99, 0.87, 18.26], [-1.0, 3.69, 18.43], [-3.01, 2.5, 19.33], [-3.02, 5.17, 20.02], [-1.04, 1.14, 20.73], [-0.96, 3.48, 20.87], [2.01, 5.25, 35.39], [0.54, 3.77, 36.18], [-0.88, 3.01, 34.66], [0.5, 6.25, 34.26], [-1.0, 3.74, 32.6], [3.44, 5.36, 32.23], [-2.49, 3.29, 30.95], [1.91, 6.45, 30.95], [3.45, 5.37, 29.65], [-1.06, 3.76, 29.29], [0.92, 6.39, 27.71], [-1.49, 2.72, 27.37], [2.47, 5.9, 26.08], [-0.08, 3.81, 26.07], [-1.55, 2.69, 24.85], [0.9, 6.4, 24.34], [-1.13, 3.68, 23.05], [3.76, 5.24, 22.61], [-6.94, 5.25, 35.39], [-4.43, 9.03, 36.18], [2.11, 3.01, 34.66], [-0.49, 0.99, 34.26], [1.98, 3.74, 32.6], [-5.5, 5.36, 32.23], [0.49, 3.29, 30.95], [0.92, 1.18, 30.95], [-5.49, 5.37, 29.65], [1.92, 3.76, 29.29], [-0.06, 1.11, 27.7], [1.47, 2.73, 27.36], [-6.46, 5.94, 26.06], [-5.03, 9.07, 26.09], [1.5, 2.77, 24.77], [-0.01, 1.12, 24.39], [1.94, 3.98, 22.91], [-5.69, 5.3, 22.59], [-3.95, 5.25, 35.39], [-5.42, 3.77, 36.18], [-2.86, 8.28, 34.66], [-5.46, 6.25, 34.26], [-2.99, 9.0, 32.6], [-2.52, 5.36, 32.23], [-4.48, 8.55, 30.95], [-4.06, 6.45, 30.95], [-2.51, 5.37, 29.65], [-3.05, 9.02, 29.29], [-5.03, 6.38, 27.7], [-3.47, 7.99, 27.34], [-3.49, 5.91, 26.05], [-2.1, 9.08, 25.98], [-3.52, 7.97, 24.72], [-5.06, 6.42, 24.35], [-3.07, 8.57, 22.46], [-2.31, 5.3, 22.49], [-0.97, 5.25, 35.39], [-2.44, 3.77, 36.18], [-3.86, 3.01, 34.66], [-2.48, 6.25, 34.26], [-3.98, 3.74, 32.6], [0.46, 5.36, 32.23], [-1.5, 8.55, 30.95], [-1.07, 6.45, 30.95], [0.47, 5.37, 29.65], [-4.04, 3.76, 29.29], [-2.05, 6.37, 27.7], [-0.56, 7.99, 27.35], [-0.5, 5.93, 26.05], [-3.08, 3.8, 26.12], [-0.51, 8.04, 24.77], [-2.02, 6.39, 24.4], [-4.05, 3.99, 22.93], [0.27, 5.21, 22.49]], "largest_force_eV_per_A": 0.074}, "notes_on_the_results": {"warnings": ["Alone, the slab of NiS has rearranged, moving an atom of Ni by 1.2 Å. Its bare levels are that slab's, and the work is measured against it."]}, "run_times": ["structure search with the learned potential PET-MAD and D3 (144 atoms): 319 s on 16 vCPUs (AMD EPYC).", "r²SCAN+rVV10 relaxation of a slab in our DFT code, 7 runs (72 to 144 atoms): 107 to 1,935 s each on 16 vCPUs (AMD EPYC, Intel Xeon).", "r²SCAN+rVV10 single point of a slab in our DFT code, 3 runs (144 atoms): 176 to 362 s each on 60 vCPUs (AMD EPYC, Intel Xeon).", "r²SCAN+rVV10 single point of a slab in our DFT code, 4 runs (72 atoms): 86 to 239 s each on 16 vCPUs (AMD EPYC, Intel Xeon)."]}